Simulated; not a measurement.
{"material": "Pb(001) on KCl(001) (rock salt structure)", "family": "metal films on oxides and halides", "design": {"metal": "Pb(001)", "substrate": "KCl(001)"}, "interface": "Pb(001) on KCl(001) (rock salt structure)", "metal_structure": "fcc", "model": "A clean film on a clean face, at 0 K. It is strained to a common cell with at least six of its atoms to a layer, and never to a smaller one or a multiple of that, even where the two lattices match, so it usually meets the face at many different sites. The work of adhesion is the work to part them, or twice the metal's surface energy if that is less. The contact angle follows from it by the Young–Dupré equation.", "method": "r²SCAN+rVV10 with PAW, in the DFT code. The learned potential PET-MAD searched for the face's reconstruction and the film's placing, and DFT relaxed the lowest that it found, with the ceramic's lower half held and the film's outer layers rigid. There is no dipole correction. Each material's crystal, the ceramic's surface energy and the metal's were calculated once beforehand, and aren't among this design's timed runs. The crystals are from the DFT code, and a surface energy whose method isn't given above is from the DFT code.", "check_against_measurements": {"summary": "The work of adhesion was compared with published wetting, mostly read at second hand (Harding 1970, Ogino 1973, Li 1992, Gladkikh 2015, and others). Nearly all is of liquid drops, whose works were divided by 0.78, the median ratio of the liquids' measured tensions to the calculated surface energies. On 46 pairs, changes were 0.73 J/m² off, against 0.84 for predicting none, but changes of substrate alone were no better than predicting none, and Fe, Co and Ni on silica came out about 1 J/m² too low. So the least change is supported only for a change of metal. A single contact angle, fitted to all pairs, does better, at 0.60. Pairs that reacted in the laboratory were left out, though some are allowed here, such as Ti on MgO. The angle was not scored, and the height and the barrier are unchecked. Three pairs that were found later, on Y₂O₃ and BaTiO₃, were missed by 0.4 to 0.6 J/m², and leave those figures nearly as they are. Only 16 of the listed crystals were compared, so the rest are unchecked, as are films of Sb, Bi and compounds.", "properties": {"work of adhesion": {"bar": "missed, with an error in a change of 0.73 J/m² where at most 0.45 was allowed, and 73% of signs right where 80% were needed", "least_change_taken_as_resolved": "0.8 J/m²"}}, "failed": {"a work of adhesion's change between two substrates": "an error in a change of 0.68 J/m², against a bar of 0.45 and 0.60 for predicting no change"}}, "work_of_adhesion_J_per_m2": 0.22, "work_to_part_J_per_m2": 0.22, "work_to_part_before_sides_relax_J_per_m2": 0.22, "work_to_part_by_PET_MAD_J_per_m2": 0.07, "given_back_as_sides_relax_J_per_m2": {"film": 0.0, "ceramic": 0.0}, "contact_angle_degrees": 122, "metal_surface_energy_J_per_m2": 0.47, "ceramic_surface_energy_mean_of_both_faces_J_per_m2": 0.21, "first_layer_above_highest_ceramic_atom_angstrom": 3.56, "first_layer_to_nearest_ceramic_atom": {"Pb–K": {"least_angstrom": 3.77, "mean_angstrom": 4.03, "film_atoms": 8, "film_atoms_near_the_least": 4, "near_means_within_angstrom": 0.35}, "Pb–Cl": {"least_angstrom": 3.62, "mean_angstrom": 3.99, "film_atoms": 8, "film_atoms_near_the_least": 4, "near_means_within_angstrom": 0.35}}, "in_the_top_angstrom_of_a_cell_of_the_bare_face": "1 Cl and 1 K", "area_angstrom2": 97.2, "film_principal_strains": [-0.005, -0.005], "angle_as_laid_between_film_shortest_in_plane_bond_and_face_shortest_repeat_degrees": 18.4, "k_mesh": [3, 3, 1], "electron_barrier_with_HSE06_edges_eV": 2.92, "ceramic_HSE06_gap_on_its_mesh_eV": 6.6, "barrier_range_over_the_middle_atoms_eV": 0.06, "barrier_definition": "The bulk's HSE06 conduction edge, lined up on the electrostatic potential at the slab's middle atoms, less the slab's r²SCAN+rVV10 Fermi level. The range is the span of those atoms' line-ups. That span is between single sites of a thin, relaxed slab, and isn't the mean's error. In 173 test designs the innermost atoms alone moved the mean by at most about 0.25 eV.", "structure_relaxed_by_PET_MAD": {"cell_angstrom": [[4.409, 8.818, 0.0], [-8.818, 4.409, 0.0], [0.0, 0.0, 28.668]], "elements": ["K", "K", "K", "K", "K", "Cl", "Cl", "Cl", "Cl", "Cl", "K", "K", "K", "K", "K", "Cl", "Cl", "Cl", "Cl", "Cl", "K", "K", "K", "K", "K", "Cl", "Cl", "Cl", "Cl", "Cl", "Pb", "Pb", "Pb", "Pb", "Pb", "Pb", "Pb", "Pb", "Pb", "Pb", "Pb", "Pb", "Pb", "Pb", "Pb", "Pb", "Pb", "Pb", "Pb", "Pb", "Pb", "Pb", "Pb", "Pb", "Pb", "Pb", "Pb", "Pb", "Pb", "Pb", "Pb", "Pb"], "positions_angstrom": [[-2.203, 6.613, 5.518], [-2.203, 11.022, 5.518], [-6.612, 6.613, 5.518], [2.206, 6.613, 5.518], [-2.203, 2.204, 5.518], [-4.409, 4.409, 5.5], [-4.409, 8.818, 5.5], [-8.818, 4.409, 5.5], [0.0, 4.409, 5.5], [0.0, 8.818, 5.5], [-4.409, 4.409, 8.635], [-4.409, 8.818, 8.635], [0.0, 0.0, 8.635], [0.0, 4.409, 8.635], [0.0, 8.818, 8.635], [-2.204, 6.613, 8.635], [-2.204, 11.022, 8.635], [-6.613, 6.613, 8.635], [2.204, 6.613, 8.635], [-2.204, 2.204, 8.635], [-2.214, 6.622, 11.748], [-2.201, 11.008, 11.741], [-6.606, 6.621, 11.746], [2.218, 6.619, 11.742], [-2.199, 2.194, 11.758], [-4.405, 4.394, 11.806], [-4.411, 8.822, 11.76], [0.014, 0.01, 11.782], [-0.014, 4.415, 11.817], [0.011, 8.81, 11.776], [-0.885, 15.54, 15.544], [0.212, 12.261, 15.419], [-5.278, 17.728, 15.408], [-4.216, 14.422, 15.452], [-3.104, 11.124, 15.567], [2.41, 16.644, 15.548], [-7.521, 13.344, 15.461], [-1.999, 18.844, 15.56], [0.211, 17.734, 17.882], [1.33, 14.4, 17.842], [-4.204, 19.943, 17.849], [-3.124, 16.629, 17.848], [-1.984, 13.333, 17.848], [-0.856, 10.036, 17.851], [-6.403, 15.547, 17.822], [-5.306, 12.262, 17.858], [-0.898, 15.547, 20.691], [0.204, 12.24, 20.691], [-5.307, 17.751, 20.691], [-4.205, 14.445, 20.691], [-3.102, 11.138, 20.691], [2.409, 16.649, 20.691], [-7.511, 13.342, 20.691], [-2.0, 18.854, 20.691], [0.204, 17.751, 23.168], [1.306, 14.445, 23.168], [-4.205, 19.956, 23.168], [-3.102, 16.649, 23.168], [-2.0, 13.342, 23.168], [-0.898, 10.036, 23.168], [-6.409, 15.547, 23.168], [-5.307, 12.24, 23.168]]}, "structure_relaxed_by_DFT": {"cell_angstrom": [[4.409, 8.818, 0.0], [-8.818, 4.409, 0.0], [0.0, 0.0, 28.668]], "elements": ["K", "K", "K", "K", "K", "Cl", "Cl", "Cl", "Cl", "Cl", "K", "K", "K", "K", "K", "Cl", "Cl", "Cl", "Cl", "Cl", "K", "K", "K", "K", "K", "Cl", "Cl", "Cl", "Cl", "Cl", "Pb", "Pb", "Pb", "Pb", "Pb", "Pb", "Pb", "Pb", "Pb", "Pb", "Pb", "Pb", "Pb", "Pb", "Pb", "Pb", "Pb", "Pb", "Pb", "Pb", "Pb", "Pb", "Pb", "Pb", "Pb", "Pb", "Pb", "Pb", "Pb", "Pb", "Pb", "Pb"], "positions_angstrom": [[-2.203, 6.613, 5.518], [-2.203, 11.022, 5.518], [-6.612, 6.613, 5.518], [2.206, 6.613, 5.518], [-2.203, 2.204, 5.518], [-4.409, 4.409, 5.5], [-4.409, 8.818, 5.5], [-8.818, 4.409, 5.5], [0.0, 4.409, 5.5], [0.0, 8.818, 5.5], [-4.409, 4.409, 8.635], [-4.409, 8.818, 8.635], [0.0, 0.0, 8.635], [0.0, 4.409, 8.635], [0.0, 8.818, 8.635], [-2.204, 6.613, 8.635], [-2.204, 11.022, 8.635], [-6.613, 6.613, 8.635], [2.204, 6.613, 8.635], [-2.204, 2.204, 8.635], [-2.22, 6.614, 11.728], [-2.202, 11.012, 11.718], [-6.618, 6.624, 11.728], [2.211, 6.623, 11.721], [-2.203, 2.203, 11.754], [-4.412, 4.406, 11.765], [-4.413, 8.82, 11.764], [0.004, 0.005, 11.765], [-0.006, 4.414, 11.764], [0.001, 8.816, 11.767], [-0.884, 15.543, 15.354], [0.217, 12.23, 15.283], [-5.301, 17.742, 15.276], [-4.211, 14.432, 15.293], [-3.099, 11.145, 15.38], [2.419, 16.638, 15.36], [-7.507, 13.352, 15.298], [-2.001, 18.832, 15.372], [0.21, 17.741, 17.665], [1.314, 14.415, 17.672], [-4.202, 19.95, 17.672], [-3.123, 16.634, 17.672], [-1.989, 13.344, 17.672], [-0.873, 10.031, 17.67], [-6.403, 15.547, 17.678], [-5.312, 12.256, 17.668], [-0.893, 15.54, 20.436], [0.209, 12.234, 20.436], [-5.302, 17.745, 20.436], [-4.2, 14.438, 20.436], [-3.098, 11.132, 20.436], [2.414, 16.643, 20.436], [-7.506, 13.336, 20.436], [-1.995, 18.847, 20.436], [0.209, 17.745, 22.912], [1.311, 14.438, 22.912], [-4.2, 19.949, 22.912], [-3.098, 16.643, 22.912], [-1.995, 13.336, 22.912], [-0.893, 10.029, 22.912], [-6.404, 15.54, 22.912], [-5.302, 12.234, 22.912]]}, "run_times": ["search of a film's placings with PET-MAD (62 atoms): 26 s on 16 vCPUs (Intel Xeon).", "r²SCAN+rVV10 relaxation of a slab, 5 runs (30 to 62 atoms): 22 to 76 s each on 16 vCPUs (AMD EPYC).", "r²SCAN+rVV10 relaxation of a joined cell (62 atoms): 298 s on 16 vCPUs (Intel Xeon).", "r²SCAN+rVV10 relaxation of a bare slab, 2 runs (30 atoms): 28 to 45 s each on 16 vCPUs (AMD EPYC, Intel Xeon).", "r²SCAN+rVV10 relaxation of a bare film in the DFT code, 2 runs (32 atoms): 51 to 113 s each on 16 vCPUs (AMD EPYC, Intel Xeon).", "r²SCAN+rVV10 single point of a crystal (2 atoms): 8 s on 16 vCPUs (Intel Xeon).", "HSE06 single point of a crystal (2 atoms): 11 s on 16 vCPUs (Intel Xeon).", "r²SCAN+rVV10 single point of a joined cell (62 atoms): 59 s on 16 vCPUs (Intel Xeon)."]}